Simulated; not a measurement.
{"formula": "BiFeO3", "space_group": "Pnma", "property": "vacancy", "of": {"defect": "Bi vacancy", "charge": 0}, "method": {"name": "r²SCAN+U (U = 2.5 eV on Fe) supercell, relaxed in a fixed cell", "program": "dft", "known_error": ""}, "notes": ["It is in an antiferromagnetic supercell of 80 atoms that repeats every 10.9 Å.", "In the compound the chemical potential of Bi is at most its element's, and wherever it is lower, the vacancy costs less by as much.", "Only the neutral defect was calculated, though in a crystal with a gap a charged one may cost less.", "The values leave out spin–orbit coupling.", "The remaining notes are on the crystal's structure and ground state.", "A real form can lie above another if it is made at high pressure or temperature. DFT can also misrank two forms, as r²SCAN puts rutile above anatase, and hcp Co above bcc.", "In our tests on oxides, the gap in r²SCAN with a U missed measured ones by 0.5 eV on average, and was about as often too wide as too narrow.", "With spin–orbit coupling a gap in r²SCAN+U is usually too narrow, so it needn't be nearer the real one than the gap without.", "r²SCAN+U can choose the wrong magnetic order, or give one to a crystal that really has none."], "caution": "Some of these results are doubtful; see the notes after them.", "values": {"formation_energy_with_its_atom_put_in_its_element_eV": 4.8, "element_as": "rhombohedral Bi (space group R-3m)", "change_of_net_moment_muB": null}, "structure": {"cell": {"a": 5.664, "b": 7.81, "c": 5.436}, "sites": [["Bi", "4c", 0.0484, 0.25, 0.4916], ["Fe", "4a", 0, 0, 0], ["O", "4c", 0.4719, 0.25, 0.5961], ["O", "8d", 0.1989, 0.5461, 0.6945]], "relaxed_in": "r²SCAN+U (U = 2.5 eV on Fe)", "starting_structure": "a calculated one from the Materials Project"}, "ground_state": {"method": "r²SCAN+U", "program": "dft", "energy_above_hull_meV_per_atom": 23, "magnetic_order": "antiferromagnetic"}, "notes_on_the_results": {"notes": ["Another defect let the crystal relax to a form that is 4 meV per atom lower, so the crystal is unstable at 0 K.", "Relaxing moves the nearest atoms: 8 O by 0.02 to 0.29 Å outwards. The distances that shorten by 0.4 Å or more, to under 3.6 Å, are 4 Bi–O from 2.69 to 2.22 Å and 1 O–O from 3.75 to 3.26 Å.", "It has no net moment in this cell, where both spins share an odd number of electrons equally, though a lone vacancy would have at least one unpaired. The crystal's gap in r²SCAN+U is 2.21 eV, and the vacancy leaves 2.0 empty states in it, about 0.8 eV above the valence band, and 1.0 holes in the valence band or near it. Electrons or holes crowd the band of so small a cell, and an estimate of that, 0.16 eV, has been taken off the energy. Even so, the vacancy's energy can lie 0.5 eV from a lone one's.", "If Bi's charge in the crystal is +3, as was assumed, its vacancy leaves three holes. A U can hold them on single atoms, so relaxations were started with them on chosen atoms, and with none chosen. In the lowest, no single atom with a U takes up much of them. Of the three starts, one ended in that state. The start on 1 Fe at 3.2 Å, 1 Fe at 3.3 Å and 1 Fe at 6.3 Å ended with them on no single atom with a U, 0.12 eV higher. The start with none chosen ended with them on no single atom with a U, 0.21 eV higher. No start put a lone hole on a single anion. Other placements may be lower.", "The vacancy is set against the supercell relaxed without it, which lies 0.19 eV under the undistorted crystal. One Bi lies 7.8 Å away, about as far as the supercell reaches, yet its bond to one O, which is 5.7 Å from the defect, goes from 2.70 to 2.56 Å. So the distortion may be that of the defect and its copies together, and a lone one's may differ. A learned potential (PET-OMat) gave DFT its first guess, and found no other low minimum by pushing the atoms around this vacancy. Four further starting structures for DFT had a new bond between two of the vacancy's anions, or one anion moved into the empty site. Those gave no clearly lower form. Also relaxed: the same site from a starting structure with an anion in the empty site, 0.29 eV higher (its largest move is O's 0.40 Å and its shortest new contact is Bi–O at 2.24 Å); the same site from a starting structure with bonded anions, 1.40 eV higher (its largest move is O's 1.03 Å and its shortest new contact is O–O at 1.47 Å); the same site from a starting structure with bonded anions, 1.45 eV higher (its largest move is O's 1.38 Å and its shortest new contact is O–O at 1.34 Å).", "The remaining notes are on the crystal's structure and ground state.", "Another structure of this formula, a measured one (COD 2102909) in space group R3c, lies 19 meV per atom below the crystal."]}, "run_times": {"this_property": ["The learned potential PET-OMat, relaxations of a supercell with a vacancy (79 atoms, 1 defect position): 2.4 min on 16 vCPUs (AMD EPYC).", "r²SCAN+U relaxation in a fixed cell, 16 runs (8 k-points, spin-polarised): from 1.7 min (79 atoms, 10 steps) to 16 min (79 atoms, 25 steps) on 16 vCPUs, summing to 89 min.", "r²SCAN+U single point (20 atoms, 32 k-points, spin-polarised): 21 s on 4 vCPUs (Intel Xeon).", "r²SCAN+U single point, 3 runs (spin-polarised): from 5 s (20 atoms, 64 k-points) to 1.8 min (80 atoms, 16 k-points) on 16 vCPUs, summing to 2.9 min.", "Together these used 25 vCPU-hours.", "Its runs, timed or not, include those on the perfect crystal, but not any shared ones behind its element's energy."]}}